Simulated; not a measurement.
{"formula": "Ba2WS5", "space_group": "I4mm", "property": "band gap under pressure", "method": {"name": "r²SCAN+rVV10, from cells of slightly less and more volume with the shape and atoms relaxed, at 0 K", "program": "dft", "known_error": "In our tests of r²SCAN on nine mostly stiff crystals without moments, the gap's dE/d ln V was on average 1.0 eV from the measured one and its dE/dP 7 meV per GPa, though a soft crystal's error per GPa can be many times that."}, "notes": ["The slopes leave out spin–orbit coupling, which can change them."], "caution": "Some of these results are doubtful; see the notes after them.", "values": {"gap_slope_with_pressure_meV_per_GPa": -1.0, "gap_slope_with_log_volume_eV": 0.04, "least_direct_gap_slope_with_log_volume_eV": -0.48, "hydrostatic_bulk_modulus_GPa": 40.2}, "structure": {"cell": {"a": 7.129, "c": 8.515}, "sites": [["Ba", "4b", 0, 0.5, 0], ["W", "2a", 0, 0, 0.1951], ["S", "2a", 0, 0, 0.9451], ["S", "8c", 0.227, 0.227, 0.2582]], "relaxed_in": "r²SCAN+rVV10", "starting_structure": "a calculated one from the Alexandria database"}, "ground_state": {"method": "r²SCAN+rVV10", "program": "dft", "energy_above_hull_meV_per_atom": 57, "band_gap_eV": 0.65, "band_gap_with_spin_orbit_eV": 0.65, "magnetic_order": "none"}, "notes_on_the_results": {"notes": ["With 2% less and more volume (steps of 0.02 in ln V), and the shape and atoms relaxed, the pressure changes by +0.84 and −0.76 GPa, which is a bulk modulus of 40.2 GPa. Each 1% of volume changes a by 0.31% and c by 0.38%.", "The r²SCAN+rVV10 gap changes by −1 meV when squeezed and by +1 meV when stretched, so dE/d ln V is 0.04 eV and dE/dP is −1.0 meV per GPa.", "The least direct gap changes by +10 meV when squeezed and by −9 meV when stretched, so its dE/d ln V is −0.48 eV and its dE/dP is 11.9 meV per GPa.", "A slope of under 1 eV in the volume is within the method's error, so even its sign is unsure.", "The remaining notes are on the crystal's structure and ground state.", "At its size, the gap in r²SCAN+rVV10 is typically 20 to 40% too narrow, by our tests, and can be under half the real one."]}, "run_times": {"this_property": ["r²SCAN+rVV10 relaxation in a fixed cell, 5 runs (8 atoms, 192 k-points): from 7 s (2 steps) to 26 s (6 steps) on 16 vCPUs, summing to 64 s.", "r²SCAN+rVV10 single point with band energies, 3 runs (8 atoms, 5×5×5 k-mesh, bands at 37 k-points): 11 to 12 s each on 4 vCPUs (AMD EPYC), summing to 35 s.", "Together these used 19 vCPU-minutes."]}}